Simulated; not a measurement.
{"material": "amorphous Pb₄₈Te₅₂ oxide", "family": "optical oxide films and glasses", "design": {"base": "Pb", "second": "Te", "second_percent": 52, "third": null, "third_percent": 0, "fourth": null, "fourth_percent": 0}, "nominal_atomic_percent": {"O": 60.32, "Pb": 19.05, "Te": 20.63}, "method": "One cell of this glass, which learned potentials quenched from the melt and DFT then relaxed. One cell's values scatter about the glass's. Springs kept the hot anions from pairing. So fast a quench leaves more disorder than a real glass has, and the composition may really crystallise or unmix. VASP then calculated the cells in r²SCAN+rVV10 at one k-point, without spin. A cell counts as relaxed if no force is over 0.15 eV/Å. A learned potential proposes how the ions follow a strain or a field, and directions in which it slides are pinned. That can leave one cell's modulus a fifth too high. The moduli are Voigt's averages, an upper bound. Neighbours are counted within 1.32 times the cation's usual distance to its three nearest anions, and their means are over the cations. The mean bond length averages each kind of bond's median. The formation energy is from the elements' crystals and molecules, whose runs had their own cutoff and k-meshes, with no correction. The electrons' responses are plain r²SCAN's. The spectrum is of independent electrons on a finer mesh, with the empty bands raised by HSE06's shift. Tauc's line is fitted where α is 30,000 to 200,000 per cm, and no gap is given where it ends well below the cells' lowest transitions. The index is at 633 nm, from ε∞ in a finite field, with that spectrum's dispersion.", "check_against_measurements": {"summary": "Against measurements on dense films and bulk glasses of oxides and oxynitrides, this method's mean error, and its root-mean-square error in a change, were: density 1% low and 5% (45 cases); Young's modulus 18% low and 21% (29 cases); index 1% high and 3% (34 cases); dielectric constant κ 3% low and 37% (76 cases); Tauc gap 13% low and 23% (31 cases, and 1 with no value). Over amorphous materials of all sorts, they were 1% high and 2% for 50 bond lengths, and 1% high and 13% for 53 coordination numbers. No formation energy or thermal conductivity was compared.", "properties": {"density": {"bar": "met", "least_change_taken_as_resolved": "12%"}, "Young's modulus": {"bar": "missed, with an error in a change of 21% (23% among films), against a bar of 11% and 64% for predicting no change", "least_change_taken_as_resolved": "26%"}, "refractive index": {"bar": "missed, with an error in a change of 4.1% among films, against a bar of 3.5% and 19% for predicting no change", "least_change_taken_as_resolved": "7%"}, "dielectric constant κ": {"bar": "missed, with an error in a change of 37% (45% among films), against a bar of 15% and 90% for predicting no change", "least_change_taken_as_resolved": "57%"}, "Tauc gap": {"bar": "missed, with an error in a change of 23%, against a bar of 9% and 39% for predicting no change", "least_change_taken_as_resolved": "26%"}, "mean bond length": {"bar": "missed, with an error in a change of 2.7% among films, against a bar of 2% and 22% for predicting no change", "least_change_taken_as_resolved": "4%"}, "mean coordination number": {"bar": "missed, with an error in a change of 13% (15% among films), against a bar of 10% and 69% for predicting no change", "least_change_taken_as_resolved": "17%"}}}, "atoms_in_the_cell": {"O": 61, "Pb": 19, "Te": 21}, "density_g_per_cm3": 6.753, "youngs_modulus_gpa": 21.644, "mean_coordination": 4.425, "mean_bond_length_angstrom": 2.23, "formation_energy_ev_per_atom": -1.195, "static_dielectric_constant": 19.38, "refractive_index": 2.185, "tauc_gap_ev": 3.41, "bulk_modulus_gpa": 24.773, "shear_modulus_gpa": 7.99, "electronic_dielectric_constant": 4.461, "hse06_gap_between_levels_at_gamma_ev": 3.351, "failures": [], "structure_from_the_learned_potential": {"cubic_cell_side_angstrom": 12.309, "positions_angstrom": {"O": [[3.665, 5.293, 6.413], [7.578, 4.587, 10.414], [7.643, 3.245, 0.631], [11.083, 10.981, 3.352], [0.802, 10.571, 10.596], [9.357, 9.058, 8.386], [10.745, 6.228, 7.076], [1.354, 4.937, 11.984], [3.205, 12.112, 1.996], [7.358, 7.24, 10.452], [1.187, 8.975, 2.478], [10.135, 6.242, 10.079], [0.951, 8.068, 11.687], [3.082, 9.821, 11.756], [12.096, 4.95, 2.607], [3.591, 1.106, 6.449], [7.455, 10.402, 10.089], [2.096, 7.603, 4.901], [0.963, 4.997, 6.705], [8.248, 4.069, 5.491], [7.138, 4.533, 2.897], [8.711, 0.639, 1.546], [4.313, 6.434, 8.676], [0.585, 2.482, 1.489], [3.626, 2.665, 10.996], [9.238, 9.654, 5.097], [4.293, 4.057, 1.025], [8.667, 9.951, 2.235], [5.282, 0.975, 0.184], [5.333, 1.521, 8.491], [4.999, 0.628, 3.972], [4.531, 7.53, 11.454], [0.103, 8.292, 9.195], [6.384, 9.743, 4.268], [0.931, 2.202, 7.343], [10.24, 11.052, 10.111], [10.682, 0.909, 7.529], [2.656, 2.166, 3.489], [11.296, 7.009, 0.95], [5.526, 11.259, 6.729], [6.402, 5.857, 6.909], [8.68, 6.527, 0.558], [2.682, 0.268, 11.663], [10.489, 4.362, 0.156], [5.645, 10.067, 0.228], [5.313, 3.327, 6.262], [2.952, 3.61, 8.242], [9.565, 4.056, 8.569], [3.526, 10.755, 8.721], [4.325, 6.28, 2.696], [8.124, 6.634, 4.742], [7.731, 12.058, 4.724], [2.251, 4.655, 2.959], [0.615, 11.704, 7.571], [3.524, 9.757, 3.923], [10.866, 3.559, 6.379], [11.041, 0.207, 0.215], [8.816, 1.089, 10.933], [4.184, 8.767, 6.798], [6.234, 7.812, 1.286], [9.516, 2.983, 2.901]], "Pb": [[8.891, 2.465, 7.113], [1.246, 6.64, 1.348], [6.53, 11.621, 2.662], [3.061, 1.377, 9.04], [10.824, 0.906, 2.509], [4.83, 7.947, 4.534], [12.077, 0.073, 9.821], [10.148, 5.315, 4.825], [3.383, 4.953, 11.195], [7.909, 8.805, 0.146], [12.244, 3.336, 11.707], [4.79, 11.398, 10.907], [6.909, 2.36, 10.927], [6.648, 5.576, 0.233], [2.404, 7.112, 7.236], [11.263, 8.512, 7.307], [10.936, 8.131, 11.084], [5.53, 8.218, 9.464], [1.469, 10.992, 0.673]], "Te": [[10.058, 9.437, 3.356], [8.404, 5.94, 9.385], [7.455, 10.459, 5.63], [5.458, 1.407, 6.592], [3.157, 0.363, 3.804], [0.779, 3.409, 3.114], [11.322, 4.624, 7.928], [3.733, 10.626, 6.881], [10.108, 5.618, 1.467], [7.723, 2.732, 2.432], [4.205, 4.448, 2.855], [1.697, 9.317, 4.219], [4.537, 8.577, 0.725], [9.232, 12.07, 12.181], [2.268, 3.655, 6.475], [8.797, 10.798, 8.889], [5.035, 4.825, 7.804], [12.249, 0.776, 6.52], [1.76, 8.976, 10.254], [6.875, 5.274, 4.953], [3.526, 1.663, 0.365]]}}, "structure_relaxed_by_dft": {"cubic_cell_side_angstrom": 12.313, "positions_angstrom": {"O": [[3.656, 5.288, 6.419], [7.629, 4.61, 10.438], [7.679, 3.269, 0.654], [11.093, 10.982, 3.372], [0.796, 10.569, 10.586], [9.379, 9.064, 8.422], [10.751, 6.229, 7.08], [1.405, 4.943, 11.987], [3.195, 12.138, 1.994], [7.351, 7.251, 10.435], [1.173, 9.0, 2.466], [10.137, 6.292, 10.058], [0.964, 8.064, 11.672], [3.075, 9.824, 11.748], [12.096, 4.936, 2.571], [3.607, 1.112, 6.444], [7.467, 10.36, 10.106], [2.065, 7.609, 4.877], [0.953, 4.979, 6.698], [8.218, 4.065, 5.515], [7.136, 4.539, 2.915], [8.68, 0.641, 1.537], [4.277, 6.436, 8.682], [0.582, 2.463, 1.508], [3.684, 2.651, 10.995], [9.239, 9.64, 5.054], [4.353, 4.043, 1.06], [8.735, 9.94, 2.189], [5.294, 0.977, 0.224], [5.35, 1.497, 8.486], [4.999, 0.652, 3.941], [4.54, 7.534, 11.477], [0.122, 8.299, 9.182], [6.396, 9.734, 4.262], [0.926, 2.182, 7.327], [10.22, 11.079, 10.118], [10.682, 0.92, 7.545], [2.661, 2.165, 3.498], [11.295, 7.011, 0.935], [5.525, 11.234, 6.739], [6.378, 5.854, 6.935], [8.686, 6.521, 0.537], [2.713, 0.273, 11.659], [10.512, 4.38, 0.108], [5.634, 10.064, 0.272], [5.334, 3.325, 6.293], [2.94, 3.61, 8.238], [9.578, 4.081, 8.584], [3.516, 10.776, 8.727], [4.298, 6.289, 2.69], [8.113, 6.633, 4.793], [7.739, 12.042, 4.718], [2.253, 4.629, 2.913], [0.573, 11.695, 7.564], [3.537, 9.729, 3.879], [10.859, 3.564, 6.401], [11.007, 0.226, 0.214], [8.743, 1.051, 10.947], [4.159, 8.769, 6.813], [6.228, 7.801, 1.314], [9.515, 3.003, 2.921]], "Pb": [[8.88, 2.485, 7.165], [1.245, 6.651, 1.343], [6.516, 11.632, 2.63], [3.069, 1.366, 9.047], [10.812, 0.902, 2.511], [4.846, 7.948, 4.54], [12.072, 0.077, 9.827], [10.133, 5.293, 4.815], [3.432, 4.954, 11.203], [7.914, 8.776, 0.124], [12.288, 3.337, 11.719], [4.81, 11.385, 10.912], [6.901, 2.395, 10.957], [6.658, 5.559, 0.243], [2.375, 7.116, 7.225], [11.265, 8.522, 7.305], [10.949, 8.171, 11.065], [5.514, 8.224, 9.456], [1.473, 11.014, 0.668]], "Te": [[10.093, 9.427, 3.336], [8.407, 5.964, 9.387], [7.479, 10.444, 5.606], [5.466, 1.41, 6.593], [3.164, 0.373, 3.801], [0.774, 3.418, 3.111], [11.323, 4.636, 7.931], [3.736, 10.631, 6.893], [10.119, 5.613, 1.429], [7.723, 2.758, 2.453], [4.199, 4.461, 2.874], [1.714, 9.327, 4.197], [4.548, 8.562, 0.747], [9.209, 12.067, 12.2], [2.252, 3.639, 6.478], [8.787, 10.793, 8.901], [4.999, 4.832, 7.819], [12.228, 0.767, 6.519], [1.775, 8.992, 10.265], [6.864, 5.284, 4.994], [3.544, 1.667, 0.36]]}}, "run_times": ["melt and quench on the learned potential PET-MAD-S 1.6 (with VASP's single points, to correct its pressure), 6 runs (98 to 101 atoms): 4,454 to 5,126 s each on 4 vCPUs (Intel Xeon).", "r²SCAN+rVV10 relaxation in VASP, 6 runs (98 to 101 atoms): 620 to 4,064 s each on 16 vCPUs (AMD EPYC, Intel Xeon).", "r²SCAN response to a field in VASP, 3 runs (98 to 101 atoms): 1,217 to 2,697 s each on 16 vCPUs (AMD EPYC, Intel Xeon).", "r²SCAN+rVV10 force constants in VASP, 3 runs (98 to 101 atoms): 852 to 1,118 s each on 16 vCPUs (AMD EPYC, Intel Xeon).", "r²SCAN+rVV10 elastic constants in VASP, 6 runs (98 to 101 atoms): 1,243 to 1,609 s each on 16 vCPUs (AMD EPYC, Intel Xeon).", "HSE06 levels in VASP, 4 runs (98 to 101 atoms): 313 to 456 s each on 16 vCPUs (AMD EPYC, Intel Xeon).", "r²SCAN optical spectrum in VASP, 4 runs (98 to 101 atoms): 744 to 2,589 s each on 16 vCPUs (AMD EPYC, Intel Xeon).", "r²SCAN response to a field in VASP, with no result: 7,435 s on 16 vCPUs (AMD EPYC)."]}